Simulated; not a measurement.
{"formula": "Ca2CoRu3Ge4", "space_group": "P-4m2", "property": "Bader charges", "method": {"name": "r²SCAN, with Bader's analysis of the density", "program": "our DFT code", "known_error": "In our tests on over 100 crystals, our DFT code's and VASP's mean charges of an element differed by 0.01 e in the median, and by about 0.3 e at most, in perchlorates, where our DFT code's match a calculation with all the electrons."}, "notes": ["Sites are numbered by element in the order of the structure's list, and are given only where an element's atoms differ by 0.05 e or more.", "A Bader charge is not an oxidation state: in a salt it's usually smaller, and in an alloy it also counts how the atoms share the space.", "Our own script averages the atoms' charges, and gives any maximum of the density on a bond between two like atoms of a non-metal or metalloid to those atoms.", "Electrons between the atoms, as in an electride, count as an atom's unless the density has a maximum there.", "The remaining notes are on the crystal's structure and ground state.", "r²SCAN puts the magnetic metals Cr, Fe and Co too low in energy beside many of their compounds, so one that has been made can seem unstable, most of all where that element is among its competing phases."], "caution": "The crystal's structure or ground state is in some doubt; see the notes after the results.", "values": {"mean_charges_e": {"Ca": 1.43, "Co": -0.17, "Ru": -0.56, "Ge": -0.25}, "charges_of_unlike_sites_e": {"Ru1": -0.62, "Ru2": -0.53, "Ru3": -0.53, "Ge1": -0.19, "Ge2": -0.32}, "mean_basin_volumes_Å3": {"Ca": 13.4, "Co": 14.9, "Ru": 19.7, "Ge": 18.8}}, "structure": {"cell": {"a": 4.161, "c": 10.157}, "sites": [["Ca", "2g", 0, 0.5, 0.2486], ["Co", "1a", 0, 0, 0], ["Ru", "1b", 0.5, 0.5, 0], ["Ru", "1c", 0.5, 0.5, 0.5], ["Ru", "1d", 0, 0, 0.5], ["Ge", "2g", 0, 0.5, 0.6214], ["Ge", "2g", 0, 0.5, 0.8839]], "relaxed_in": "r²SCAN", "starting_structure": "a calculated one, made by putting other elements into a structure from the Materials Project or the Crystallography Open Database and relaxing it with the learned potential PET-OMat"}, "ground_state": {"method": "r²SCAN", "program": "our DFT code", "energy_above_hull_meV_per_atom": 15, "magnetic_order": "antiferromagnetic"}, "notes_on_the_results": {"notes": ["The remaining notes are on the crystal's structure and ground state.", "Only some starts reach its moments, and DFT often gives such a metal moments that the real one lacks, so this one's may not be real."]}, "run_times": {"this_property": ["Our DFT code, r²SCAN single point with Bader charges (20 atoms, 288 k-points, spin-polarised): 2.2 min on 16 vCPUs (AMD EPYC)."]}}